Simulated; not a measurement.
{"formula": "Cr2O3", "space_group": "Ia-3", "property": "band gap and magnetic moments under pressure", "method": {"name": "r²SCAN+U (U = 1 eV on Cr), from cells of slightly less and more volume with the shape and atoms relaxed, at 0 K", "program": "dft", "known_error": "In our tests of r²SCAN on nine mostly stiff crystals without moments, the gap's dE/d ln V was on average 1.0 eV from the measured one and its dE/dP 7 meV per GPa, though a soft crystal's error per GPa can be many times that, and those tests say nothing of a magnet's slopes."}, "notes": ["The remaining notes are on the crystal's structure and ground state.", "In our tests on oxides, the gap in r²SCAN with a U missed measured ones by 0.5 eV on average, and was about as often too wide as too narrow.", "r²SCAN+U can choose the wrong magnetic order, or give one to a crystal that really has none."], "caution": "Some of these results are doubtful; see the notes after them.", "structure": {"cell": {"a": 9.292}, "sites": [["Cr", "8a", 0, 0, 0], ["Cr", "24d", 0.2892, 0, 0.25], ["O", "48e", 0.0923, 0.1402, 0.6348]], "relaxed_in": "r²SCAN+U (U = 1 eV on Cr)", "starting_structure": "a calculated one from the Alexandria database"}, "values": {"gap_slope_with_pressure_meV_per_GPa": 4.0, "gap_slope_with_log_volume_eV": -0.88, "least_direct_gap_slope_with_log_volume_eV": -1.22, "log_moment_slope_with_log_volume": 0.17, "hydrostatic_bulk_modulus_GPa": 219}, "measured": ["Measured on Cr2O3 (corundum, R-3c): bulk modulus 224 GPa.", "Measured on Cr2O3 (eskolaite, corundum type, R-3c): bulk modulus 231 GPa (300 K).", "Measured on Cr2O3 (R-3c): bulk modulus 234 GPa."], "ground_state": {"method": "r²SCAN+U", "program": "dft", "energy_above_hull_meV_per_atom": 65, "band_gap_eV": 1.75, "magnetic_order": "ferromagnetic"}, "notes_on_the_results": {"notes": ["With 2% less and more volume (steps of 0.02 in ln V), and the shape and atoms relaxed, in the same magnetic order, the pressure changes by +4.58 and −4.19 GPa, which is a bulk modulus of 219 GPa.", "The r²SCAN+U gap changes by +18 meV when squeezed and by −18 meV when stretched, so dE/d ln V is −0.88 eV and dE/dP is 4.0 meV per GPa.", "The least direct gap changes by +25 meV when squeezed and by −24 meV when stretched, so its dE/d ln V is −1.22 eV and its dE/dP is 5.6 meV per GPa.", "The integral of the spin density's size, which is 1.23 μB per atom, changes by −0.32% when squeezed and by +0.35% when stretched, so d ln m/d ln V is 0.17. The net moment doesn't change.", "A slope of under 1 eV in the volume is within the method's error, so even its sign is unsure.", "The remaining notes are on the crystal's structure and ground state.", "The crystal lies 65 meV per atom above another structure of this formula, a measured one (COD 9015000) in space group R-3c.", "The gap depends on the magnetic order: on the k-points of the final runs in r²SCAN+U, an order with opposed spins at +4.9 meV per Cr has a gap about 0.5 eV wider than the given order's."]}, "run_times": {"this_property": ["r²SCAN+U relaxation in a fixed cell, 3 runs (40 atoms, 5×5×5 k-mesh, spin-polarised): from 20 s (1 step) to 59 s (4 steps) on 16 vCPUs (Intel Xeon), summing to 2.0 min.", "r²SCAN+U single point with band energies, 3 runs (40 atoms, 5×5×5 k-mesh, bands at 11 k-points, spin-polarised): 21 to 28 s each on 16 vCPUs (Intel Xeon), summing to 72 s.", "Together these used 51 vCPU-minutes."]}}